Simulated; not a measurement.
{"formula": "Sr2AgAu3Ge4", "space_group": "P-4m2", "property": "Bader charges", "method": {"name": "r²SCAN, with Bader's analysis of the density", "program": "our DFT code", "known_error": "In our tests on over 100 crystals, our DFT code's and VASP's mean charges of an element differed by 0.01 e in the median, and by about 0.3 e at most, in perchlorates, where our DFT code's match a calculation with all the electrons."}, "notes": ["Sites are numbered by element in the order of the structure's list, and are given only where an element's atoms differ by 0.05 e or more.", "A Bader charge is not an oxidation state: in a salt it's usually smaller, and in an alloy it also counts how the atoms share the space.", "Our own script averages the atoms' charges, and gives any maximum of the density on a bond between two like atoms of a non-metal or metalloid to those atoms.", "Electrons between the atoms, as in an electride, count as an atom's unless the density has a maximum there.", "The values leave out spin–orbit coupling."], "structure": {"cell": {"a": 4.476, "c": 10.741}, "sites": [["Sr", "2g", 0, 0.5, 0.2475], ["Ag", "1a", 0, 0, 0], ["Au", "1b", 0.5, 0.5, 0], ["Au", "2g", 0, 0.5, 0.6297], ["Ge", "1c", 0.5, 0.5, 0.5], ["Ge", "1d", 0, 0, 0.5], ["Ge", "2g", 0, 0.5, 0.8665]], "relaxed_in": "r²SCAN", "starting_structure": "a calculated one from the Alexandria database"}, "values": {"mean_charges_e": {"Sr": 1.44, "Ag": -0.23, "Au": -0.91, "Ge": 0.02}, "charges_of_unlike_sites_e": {"Au1": -0.77, "Au2": -0.99, "Ge1": 0.15, "Ge2": 0.15, "Ge3": -0.11}, "mean_basin_volumes_Å3": {"Sr": 18.9, "Ag": 20.7, "Au": 25.8, "Ge": 19.8}}, "ground_state": {"method": "r²SCAN", "program": "our DFT code", "energy_above_hull_meV_per_atom": 17, "magnetic_order": "none"}, "run_times": {"this_property": ["Our DFT code, r²SCAN single point with Bader charges (10 atoms, 384 k-points): 37 s on 4 vCPUs (AMD EPYC)."]}}